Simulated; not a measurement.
{"formula": "Sc2Rh5CuB2", "space_group": "P4/mbm", "property": "orbital make-up of the electronic states", "method": {"name": "r²SCAN, with Löwdin's projections of the states", "program": "our DFT code", "known_error": "In our tests on 61 crystals, our DFT code and VASP agreed within 0.05 eV on a centre and 1 point on a share nine times in ten, but another choice of orbitals often changes a share by 10 to 60% of itself, and typically moves a centre by 0.1 eV, or by 0.3 for an early metal's d and 0.7 for a metal's p."}, "notes": ["Our DFT code projects the states on free atoms' orbitals, made orthogonal by Löwdin's method, and our own script averages over energy, so counts and shares are approximate.", "A shell's centre is the mean energy of the middle 80% of its filled states, over all its element's atoms, and its marks are the means around their 10% and 90% points. Its count includes its share of the bonds, so a formally empty shell has one too.", "Energies are from the Fermi level, and states are counted down to −12 eV, or −17 for Sc 3d and B 2p. A shell may have gaps between its marks, so its centre is a mean and needn't be a level. Weight in a distant band can pull a mark far out, and the centre too.", "Densities of states are of both spins, and are converged to about 5%, except beside narrow peaks and in dips. Those at the Fermi level are averaged over about 0.1 eV, so beside a steep edge they take in its tail.", "The rest of the states lies in shells that aren't named, such as most elements' outer s, or in no orbital, as between the atoms. Most metals' empty p shells aren't projected on, so their neighbours' counts and shares take in part of that weight.", "The d shell of Sc is wide enough to take in part of the neighbours' states, so its weight in the filled states and at the Fermi level can be too high."], "values": {"filled_shells": {"Sc 3d": {"electrons_per_atom": 1.7, "centre_eV": -2.89, "lower_mark_eV": -5.7, "upper_mark_eV": -0.7}, "Rh 4d": {"electrons_per_atom": 8.3, "centre_eV": -3.04, "lower_mark_eV": -5.4, "upper_mark_eV": -1.1}, "Cu 3d": {"electrons_per_atom": 9.7, "centre_eV": -2.44, "lower_mark_eV": -3.9, "upper_mark_eV": -1.0}, "B 2p": {"electrons_per_atom": 2.5, "centre_eV": -4.44, "lower_mark_eV": -6.2, "upper_mark_eV": -1.3}}, "states_at_the_fermi_level_per_eV_per_atom": 0.5, "mean_states_per_eV_per_atom_in_ranges_from_the_fermi_level": {"−1.5 to 0 eV": 0.78, "−0.3 to 0 eV": 0.45, "0 to 0.3 eV": 0.5, "0 to 1.5 eV": 0.41}, "shares_at_the_fermi_level_percent": {"Rh 4d": 55, "Sc 3d": 14, "B 2p": 9, "Cu 3d": 6, "the rest": 15}, "states_at_the_fermi_level_per_eV_per_atom_of_its_element": {"Sc 3d": 0.36, "Rh 4d": 0.56, "Cu 3d": 0.29, "B 2p": 0.23}}, "structure": {"cell": {"a": 9.216, "c": 3.049}, "sites": [["Sc", "4g", 0.1751, 0.6751, 0], ["Rh", "2c", 0, 0.5, 0.5], ["Rh", "8j", 0.0711, 0.2156, 0.5], ["Cu", "2a", 0, 0, 0], ["B", "4g", 0.373, 0.873, 0]], "relaxed_in": "r²SCAN", "starting_structure": "a calculated one from the Materials Cloud three-dimensional crystals database, as copied in the data set Massive Atomic Diversity"}, "ground_state": {"method": "r²SCAN", "program": "our DFT code", "energy_above_hull_meV_per_atom": 0, "magnetic_order": "none"}, "notes_on_the_results": {"notes": ["Within 1.5 eV of the Fermi level the density of states, per eV and atom and averaged over about 0.1 eV, is highest (1.57) at −1.40 eV. Within 1.5 eV of the Fermi level it is lowest (0.18) at +0.70 eV."]}, "run_times": {"this_property": ["Our DFT code, r²SCAN single point with density of states (20 atoms, 192 k-points, 1,029-point k-mesh for the density of states): 38 s on 16 vCPUs (AMD EPYC)."]}}